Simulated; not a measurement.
{"formula": "TeSe2", "space_group": "R-3m", "property": "point defect", "of": {"defect": "As on Se's site"}, "method": {"name": "r²SCAN+rVV10 supercell at one k-point, searched from several starting structures in PBEsol, corrected for its size, and set against HSE06's band edges", "program": "VASP 6.6.1, with our DFT code for the band edges and the permittivity, and pydefect 0.10.1 for the correction", "known_error": "Twenty-four acceptors' levels were 0.26 eV from measured ones on average, and mostly too deep; formation energies were 0.5 eV off for Schottky and Frenkel pairs, nearly all in halides, and a like calculation of neutral oxygen vacancies was 0.8 eV off."}, "notes": ["The remaining notes are on the crystal's structure and ground state.", "The ground state's two gaps alone don't show whether spin–orbit coupling has inverted the bands.", "With spin–orbit coupling a gap in r²SCAN+rVV10 is usually too narrow, unless the bands are inverted, so it needn't be nearer the real one than the gap without."], "caution": "Some of these results are doubtful; see the notes after them.", "structure": {"cell": {"a": 3.937, "c": 18.792}, "sites": [["Te", "3a", 0, 0, 0], ["Se", "6c", 0, 0, 0.2448]], "relaxed_in": "r²SCAN+rVV10", "starting_structure": "a calculated one from the Alexandria database"}, "values": {"host_band_gap_eV": 0.41, "stable_charges": null, "transition_levels": [{"charges": "+3/+2", "above_valence_band_eV": 0.2, "below_conduction_band_eV": 0.21}, {"charges": "+2/+1", "above_valence_band_eV": null, "below_conduction_band_eV": null}, {"charges": "+1/-1", "above_valence_band_eV": null, "below_conduction_band_eV": null}], "formation_energy_with_fermi_level_at_valence_band_top_eV": {"+3": 0.44, "+2": 0.64, "+1": null, "-1": 1.29}, "formation_energy_with_fermi_level_in_mid_gap_eV": null, "growth_for_these_energies": {"favours_the_defect": "most", "chemical_potentials_from_elements_at_0_K_eV": {"As": -0.34, "Se": 0.0}, "in_equilibrium_with": ["the phases into which the crystal would decompose, in its place", "elemental Se", "solid As₂Se₃ from the Materials Project"]}, "unpaired_electrons": {"+3": 0, "+2": 1, "-1": 0}}, "ground_state": {"method": "r²SCAN+rVV10", "program": "our DFT code", "energy_above_hull_meV_per_atom": 19, "magnetic_order": "none"}, "notes_on_the_results": {"notes": ["Charges from +3 to −1 were calculated, in a supercell of 48 atoms whose images lie 11.0 Å apart. There, at one mean-value k-point, away from Γ, VASP relaxed 19 defect structures with PBEsol, and then, with r²SCAN+rVV10, the best at each charge that the defect held. A relaxation stops, often at its first step in the second functional, once it is predicted to gain under 4 meV more in the first or 8 meV in the second, and that gain is counted. One that runs out of steps may have up to 50 meV left. The size correction (after Kumagai and Oba) uses a static permittivity of 10 to 165 by axis, from our DFT code's perturbation theory with r²SCAN. That functional gives this crystal a direct gap of only 0.25 eV, so the permittivity is a rough one, from a coarse k-mesh that avoids the points of high symmetry.", "Aligned by the mean electrostatic potential, HSE06's valence-band top lies 0.11 eV below r²SCAN+rVV10's, and its conduction-band bottom 0.08 eV above r²SCAN+rVV10's, whose gap is 0.22 eV with the supercell's settings. These values leave out spin–orbit coupling, which narrows the ground state's gap by 0.12 eV. Unless it is said below, a deep level stays put while those edges move, so its depth changes by that edge's shift.", "The level (+1/−1) isn't given: a further electron may well be held like the one before it, but this method can't show how deeply. The charge of +2 may not be stable at all, since the state at a charge of 0 may lie lower. The charge of −1 may not be stable at all, since the state at a charge of +1 may lie lower. At a charge of +2 the electron has a wide orbital made of the band's own states, so that electron's energy is counted from the conduction-band bottom, and moves with it from r²SCAN to HSE06.", "At a charge of −1, it has 3 Te at 2.74 Å, where Se had 3 Te at 2.82 Å. At a charge of +2, with one unpaired electron and 73% of the atoms' spin on three Te, one As and four Se, it has 5 Se at 2.43 to 2.80 Å, where Se had 3 Te at 2.82 Å (of which 3 Te are now 3.93 to 5.48 Å away), and lies 2.9 Å off the site. At a charge of +3, it has 2 Se at 2.41 to 2.48 Å, where Se had 3 Te at 2.82 Å (of which 3 Te are now 3.22 to 4.98 Å away), and lies 2.2 Å off the site.", "These energies put the crystal 15 meV per atom above its competing phases of other formulas, which is within the functional's error, so it is taken as level with them, which narrows the chemical potentials' range or fixes them.", "That near the valence-band top, and at so high a charge, (+3/+2) may not lie in the gap at all, given the error of the correction for the cell's size.", "These further numbers aren't settled. By r²SCAN+rVV10's own states, at +3, +2, +1, 0 and −1, (0/−1) lies 0.07 eV inside the valence band, (+2/−1) lies 0.19 eV below the conduction-band bottom and (+2/+1) lies 0.40 eV inside the conduction band. A carrier in a wide orbital is counted from its band edge there, and moves with it from r²SCAN to HSE06. The energy of so spread an electron depends on the cell. At its one k-point, the perfect crystal's lowest empty level lies 0.64 eV above the conduction-band bottom. The energy of so spread a hole depends on the cell. At its one k-point, the perfect crystal's highest filled level lies 0.15 eV below the valence-band top.", "There is only a bound on the energy at a charge of +1, so the levels on either side aren't settled, and nor is the energy in mid-gap. A charge of 0 may be stable too, since there is only a bound on its energy.", "These numbers aren't settled, and are only for information. The charges that came out stable are +3, +2 and −1. With the Fermi level at the valence-band top, the formation energy came out at 1.05 eV or less at a charge of +1. A bound isn't a run's energy, but that of the next charge with a weakly bound carrier added. Counted from the valence-band top, the runs put the level (+2/−1) at 0.22 eV. In mid-gap the formation energy came out at 1.05 eV.", "At a charge of +2 and +3 it has moved so far that it is really an interstitial beside a vacancy. Only the nearest neighbours are listed, so longer bonds may be left out.", "The remaining notes are on the crystal's structure and ground state.", "The crystal lies 19 meV per atom above another structure of this formula, one from the Materials Project in space group C2, whose strongest bonds, judged by their lengths, form chains.", "In r²SCAN+rVV10, a gap as narrow as this crystal's is often half the real one, or less."]}, "run_times": {"this_property": ["Our DFT code, r²SCAN single point, 2 runs (3 atoms): 6 s (108 k-points) and 6 s (500 k-points) on 4 vCPUs (AMD EPYC).", "Our DFT code, r²SCAN single point with band energies, 5 runs (3 atoms, 256 k-points): from 5 s (bands at 15 k-points) to 9 s (bands at 156 k-points) on 4 vCPUs (AMD EPYC), summing to 31 s.", "Our DFT code, HSE06 single point with band energies, 2 runs (3 atoms, 196 k-points, bands at 3 k-points): 26 to 27 s each on 16 vCPUs (AMD EPYC).", "Our DFT code, r²SCAN DFPT permittivity and Born charges with their ground state (3 atoms, 108 k-points): 91 s on 4 vCPUs (AMD EPYC).", "Our DFT code, r²SCAN DFPT Γ-point phonons with their ground state (3 atoms, 108 k-points): 2.6 min on 4 vCPUs (AMD EPYC).", "pydefect, finite-size charge corrections, 20 runs: 2 to 4 s each on 4 vCPUs, summing to 70 s.", "Its runs, timed or not, include those on the perfect crystal, and any on an element, but not those behind its hull of competing phases."]}}